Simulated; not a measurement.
{"formula": "Ca2(SO3)2·H2O", "space_group": "Pbcn", "property": "electric field gradients and quadrupole couplings", "method": {"name": "r²SCAN", "program": "dft", "known_error": "In our tests on 74 crystals, 83 quadrupole couplings of various elements lay typically 10% from the measured ones, and within 25% four times in five, though small ones can be far off."}, "notes": ["The gradients are for atoms at rest. Vzz is the tensor's principal value of largest size. A coupling is the size of eQVzz/h, for the isotope's tabulated quadrupole moment Q (Stone, IAEA, INDC(NDS)-0833, 2021). A site's number counts its element's sites in the structure's order.", "Our tests had no ²H. Where water or a CH₃, NH₃ or NH₄ group turns, a measured coupling is an average, and can be far smaller.", "The remaining notes are on the crystal's structure and ground state.", "The gap in r²SCAN is typically 20 to 30% too narrow, by our tests."], "caution": "Some of these results are doubtful; see the notes after them.", "structure": {"cell": {"a": 10.741, "b": 6.376, "c": 9.866}, "sites": [["Ca", "8d", 0.1442, 0.0204, 0.1295], ["H", "8d", 0.0463, 0.3576, 0.309], ["S", "8d", 0.1302, 0.3347, 0.8818], ["O", "4c", 0, 0.2612, 0.25], ["O", "8d", 0.0506, 0.1377, 0.9022], ["O", "8d", 0.2105, 0.283, 0.7587], ["O", "8d", 0.2164, 0.327, 0.0043]], "relaxed_in": "r²SCAN", "starting_structure": "a measured one from the Crystallography Open Database"}, "values": {"sites": {"Ca": {"Vzz_1e21_V_per_m2": 1.46, "asymmetry": 0.57, "isotope": "43Ca", "quadrupole_coupling_size_MHz": 1.44, "highest_NQR_line_MHz": 0.298}, "H": {"Vzz_1e21_V_per_m2": 3.5, "asymmetry": 0.12, "isotope": "2H", "quadrupole_coupling_size_MHz": 0.242, "highest_NQR_line_MHz": 0.188}, "S": {"Vzz_1e21_V_per_m2": -19.7, "asymmetry": 0.03, "isotope": "33S", "quadrupole_coupling_size_MHz": 33.0, "highest_NQR_line_MHz": 16.5}, "O1": {"Vzz_1e21_V_per_m2": -13.2, "asymmetry": 0.81, "Vzz_axis": "at 90° to the line to its nearest atom, an H", "isotope": "17O", "quadrupole_coupling_size_MHz": 8.19, "highest_NQR_line_MHz": 2.24}, "O2": {"Vzz_1e21_V_per_m2": 12.4, "asymmetry": 0.09, "Vzz_axis": "towards a neighbouring S", "isotope": "17O", "quadrupole_coupling_size_MHz": 7.67, "highest_NQR_line_MHz": 2.3}, "O3": {"Vzz_1e21_V_per_m2": 12.0, "asymmetry": 0.17, "Vzz_axis": "towards a neighbouring S", "isotope": "17O", "quadrupole_coupling_size_MHz": 7.41, "highest_NQR_line_MHz": 2.21}, "O4": {"Vzz_1e21_V_per_m2": 12.2, "asymmetry": 0.11, "Vzz_axis": "towards a neighbouring S", "isotope": "17O", "quadrupole_coupling_size_MHz": 7.54, "highest_NQR_line_MHz": 2.26}}}, "ground_state": {"method": "r²SCAN", "program": "dft", "energy_above_hull_meV_per_atom": 62, "magnetic_order": "none"}, "notes_on_the_results": {"notes": ["By Löwdin's projections, O1's p orbital along the axis of Vzz holds 1.91 electrons, and the two across it 1.56 each on average; O2's p orbital along the axis of Vzz holds 1.43 electrons, and the two across it 1.79 each on average; O4's p orbital along the axis of Vzz holds 1.44 electrons, and the two across it 1.78 each on average. These counts move charge from anions to cations, so they compare only between sites with like neighbours, and to about 0.03 electron. In our tests such counts followed large changes of a gradient, but not always those of about 10%.", "Where the asymmetry is near 1, Vzz's sign and axis say little."]}, "run_times": {"this_property": ["r²SCAN single point with electric field gradients (52 atoms, 60 k-points): 17 s on 16 vCPUs (AMD EPYC).", "r²SCAN single point (52 atoms, 60 k-points): 22 s on 16 vCPUs (AMD EPYC).", "Together these used 10 vCPU-minutes."]}}